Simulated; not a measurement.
{"reaction": "Si(OMe)3(OiPr) → Si(OH)(OMe)3 + propene", "what": "Loss of an alkene from OiPr in isopropoxytrimethoxysilane, in the gas", "ligands": {"OMe": "methoxo", "OiPr": "isopropoxo", "OH": "hydroxo"}, "about": "Each species is calculated as one uncharged molecule in vacuum, in its lowest form found, whatever its form in a real solid, liquid or vapour. Molecules are chosen to fill series, and some have never been made.", "series": ["Loss of an alkene from OiPr in M(OMe)3(OiPr), in the gas", "Loss of an alkene from X in Si(OMe)3X, in the gas", "Loss of an alkene from OiPr in Si(OiPr)Z3, in the gas"], "method": {"program": "The DFT code, in Gaussian basis sets, with all electrons and scalar relativity (X2C).", "structures": "Shapes, conformers and spins were searched with the learned potential OrbMol-v2. The lowest few of each spin were then relaxed in PBE0-D3(BJ), which also gave the harmonic vibrations. That used x2c-TZVPPall on C and H, and the energies' basis on other atoms.", "energies": "Single points on those structures, each with a search for lower electronic states, in x2c-TZVPPall (quadruple zeta from K on) with added diffuse functions, and with no counterpoise correction. Open shells are unrestricted, and so is a singlet where that lowers it. Each species has the spin that is lowest in ωB97M-V, which is the main method. ωB97M(2) is a double hybrid.", "CCSD(T)": "On restricted Hartree–Fock orbitals, in x2c-TZVPPall, plus MP2's change on going to x2c-QZVPPall with added diffuse functions. Hf to Hg instead have cc-pwCVTZ-PP and cc-pwCVQZ-PP, with core potentials. The valence is correlated, with any shells just under it, and the rest is frozen. It isn't extrapolated to a complete basis.", "thermal_terms": "An ideal gas at 1 bar, of rigid rotors with PBE0-D3(BJ)'s unscaled harmonic vibrations. The entropy of modes under about 100 cm⁻¹ is damped by Grimme's formula. Only one conformer counts, so entropies and free energies of floppy molecules are rough. All the methods share these terms, and the spin–orbit shift.", "charges_and_bond_orders": "Intrinsic charges and spin populations come from the DFT code's own form of intrinsic atomic orbitals, and bond orders are Wiberg–Mayer indices in similar orbitals.", "spin_orbit_coupling": "Only degenerate radicals' first-order lowering is counted, from their PBE0 orbitals, or for a free atom from the DFT code's built-in PBE atom."}, "check_against_measurements": "This kind of step is unchecked, as the check had no such case. On 16 measured enthalpies of reductive elimination (of H2, CH4, SiH4 or a halogen, mostly from groups 13 and 14), ωB97M-V is off by a mean of 11 kJ/mol (3.7%), and passes the marks that were set beforehand.", "check_of_the_search": "Of 139 random reactions that were searched again, with 2.5 times the effort and other random starts, 0 of 263 species and 2 of 32 saddles came out over 4 kJ/mol lower. The largest fall in a barrier was 41 kJ/mol (13%). The reaction enthalpies moved by a mean of 0.1 kJ/mol (0.04%). That leaves out 1 whose repeat hadn't ended.", "products_less_reactants": {"enthalpy_at_298_K_kJ_per_mol": {"ωB97M-V": 63.5, "PBE0-D3(BJ)": 70.6, "r²SCAN-D4": 65.9, "ωB97M(2)": 64.5, "CCSD(T)": 59.3}, "agreement": "The 5 values agree on its sign. They span 11 kJ/mol, or 18% of ωB97M-V's.", "its_parts_kJ_per_mol": {"ωB97M-V electronic energy": 74.6, "spin–orbit shift": 0.0, "PBE0-D3(BJ) zero-point energy": -13.4, "heating to 298 K": 2.4}, "PBE0-D3(BJ)_entropy_at_298_K_J_per_mol_K": 184, "ωB97M-V_Gibbs_energy_at_1_bar_kJ_per_mol": {"298 K": 9, "500 K": -31, "700 K": -71}, "D3(BJ)_dispersion's_part_of_PBE0's_value_kJ_per_mol": 13.5}, "barrier": {"path": "One step, in the reactant's spin, in which a hydrogen moves from the alkyl group's second carbon to the ligand's donor atom, whose bond to that group breaks. No other mechanism was searched, and one may be faster.", "search": "It's the lowest found in 48 tries with the learned potential OrbMol-v2, refined in PBE0-D3(BJ). Only the potential's own saddle, which lies close by, was followed downhill to both sides.", "check_against_measurements": "This kind of step is unchecked, as the check had no such case. A check on 9 measured activation energies (of β-hydride elimination from alkyls of B, Al and Ga, and of the decay of SiH4, Si2H6 and GeH4) missed its marks, as only 5 gave a saddle in PBE0. With ωB97M-V added for such saddles, 9 of the same cases give one, and ωB97M-V is off by a mean of 10 kJ/mol (6.3%), and most on Si2H6, whose saddle lies under its products. Its changes between like molecules are 83% off, and too few are clear for a verdict.", "from_the_separate_reactants_to_the_saddle_without_tunnelling": {"enthalpy_at_298_K_kJ_per_mol": {"ωB97M-V": 246.6, "PBE0-D3(BJ)": 241.5, "r²SCAN-D4": 226.6, "ωB97M(2)": 249.4, "CCSD(T)": 254.6}, "agreement": "The 5 values agree on its sign. They span 28 kJ/mol, or 11% of ωB97M-V's.", "its_parts_kJ_per_mol": {"ωB97M-V electronic energy": 266.6, "spin–orbit shift": 0.0, "PBE0-D3(BJ) zero-point energy": -20.4, "heating to 298 K": 0.4}, "PBE0-D3(BJ)_entropy_at_298_K_J_per_mol_K": 4, "ωB97M-V_Gibbs_energy_at_1_bar_kJ_per_mol": {"298 K": 245, "500 K": 244, "700 K": 243}, "D3(BJ)_dispersion's_part_of_PBE0's_value_kJ_per_mol": -0.6}, "saddle_in_PBE0-D3(BJ)": {"imaginary_wavenumber_cm⁻¹": 1553, "breaking": [{"bond": "C–H", "length_Å": 1.268, "order": 0.49}, {"bond": "O–C", "length_Å": 2.12, "order": 0.28}], "forming": [{"bond": "O–H", "length_Å": 1.421, "order": 0.24}], "moving_hydrogen's_intrinsic_charge_e": 0.34, "centre's_intrinsic_charge_e": 1.79, "atoms_Å": "Si 0.000 0.000 0.000; C 2.173 0.569 1.449; O 1.046 1.033 0.741; H 1.875 -0.001 2.333; H 2.804 -0.069 0.821; H 2.760 1.432 1.768; C -1.253 -2.192 0.894; O -0.507 -1.030 1.161; H -0.751 -2.827 0.159; H -1.362 -2.752 1.825; H -2.252 -1.946 0.520; C 1.146 -0.482 -2.365; O 0.806 -0.939 -1.081; H 1.973 0.237 -2.327; H 0.293 -0.006 -2.859; H 1.466 -1.336 -2.965; C -2.305 2.977 0.165; C -1.077 3.008 -0.509; C -0.948 3.350 -1.936; O -1.135 0.896 -0.686; H -2.303 3.093 1.242; H -2.091 1.750 -0.072; H -3.192 3.305 -0.366; H -0.163 2.924 0.069; H -1.849 3.091 -2.491; H -0.819 4.438 -1.991; H -0.081 2.879 -2.393"}}, "rates": {"method": "Transition-state theory for this one path, with no tunnelling or recrossing. It's capped where the step or its reverse would outrun the collisions of hard spheres 5 Å across. It's the forward rate alone, in the high-pressure limit, so a small molecule at a reactor's pressure can be far slower, and a surface far faster. The rates aren't checked against measurements, and an error of 10 kJ/mol changes one 8-fold at 300 °C. The methods share their entropies, whose error can be tenfold too, and isn't in the spread.", "200 °C": {"log10_of_the_rate_per_s": {"ωB97M-V": -14.0, "PBE0-D3(BJ)": -13.4, "r²SCAN-D4": -11.8, "ωB97M(2)": -14.3, "CCSD(T)": -14.9}, "spread_across_methods_in_powers_of_ten": 3.1, "in_ωB97M-V": {"set_by": "the saddle", "ΔH_kJ_per_mol": 247, "log10_of_the_prefactor_of_exp(−ΔH/RT)_per_s": 13.3}}, "300 °C": {"log10_of_the_rate_per_s": {"ωB97M-V": -9.1, "PBE0-D3(BJ)": -8.7, "r²SCAN-D4": -7.3, "ωB97M(2)": -9.4, "CCSD(T)": -9.9}, "spread_across_methods_in_powers_of_ten": 2.6, "in_ωB97M-V": {"set_by": "the saddle", "ΔH_kJ_per_mol": 247, "log10_of_the_prefactor_of_exp(−ΔH/RT)_per_s": 13.4}}, "400 °C": {"log10_of_the_rate_per_s": {"ωB97M-V": -5.7, "PBE0-D3(BJ)": -5.3, "r²SCAN-D4": -4.2, "ωB97M(2)": -5.9, "CCSD(T)": -6.3}, "spread_across_methods_in_powers_of_ten": 2.2, "in_ωB97M-V": {"set_by": "the saddle", "ΔH_kJ_per_mol": 248, "log10_of_the_prefactor_of_exp(−ΔH/RT)_per_s": 13.5}}}, "species": [{"species": "Si(OMe)3(OiPr)", "name": "isopropoxytrimethoxysilane", "formula": "C6H16O4Si", "spin": "singlet", "starts_relaxed": {"by the learned potential": 40, "by DFT, until clearly higher": 3}, "in_PBE0-D3(BJ)": {"bonds_to_the_centre": [{"ligand": "OMe", "count": 3, "distances_Å": {"Si–O": 1.625}, "bond_order": 0.76, "relaxed_force_constant_N_per_m": 494, "ligand's_intrinsic_charge_e": -0.46}, {"ligand": "OiPr", "count": 1, "distances_Å": {"Si–O": 1.622}, "bond_order": 0.78, "relaxed_force_constant_N_per_m": 501, "ligand's_intrinsic_charge_e": -0.45}], "angles_degrees": {"O–Si–O": [107, 114, 115]}, "centre's_charge_e": {"intrinsic": 1.82, "Bader": 3.27}, "dipole_moment_D": 0.26, "highest_filled_level_eV": -8.03, "orbital_gap_eV": 7.88, "zero_point_energy_kJ_per_mol": 599.5, "entropy_at_298_K_J_per_mol_K": 532, "strongest_harmonic_infrared_bands_[cm⁻¹,km/mol]": [[866, 138], [1081, 234], [1153, 818], [1219, 277], [3028, 200]], "atoms_Å": "Si 0.000 0.000 0.000; C 2.266 0.782 1.199; O 1.162 1.074 0.371; H 1.940 0.443 2.186; H 2.901 0.010 0.756; H 2.854 1.693 1.314; C -1.364 -1.775 1.474; O -0.458 -0.697 1.396; H -2.365 -1.472 1.154; H -1.035 -2.614 0.855; H -1.415 -2.101 2.513; C 0.788 -1.018 -2.350; O 0.488 -1.199 -0.984; H 1.666 -0.379 -2.481; H -0.054 -0.570 -2.883; H 1.002 -1.996 -2.783; C -2.800 1.870 0.637; C -1.710 2.069 -0.396; C -2.218 2.750 -1.647; O -1.170 0.808 -0.780; H -2.407 1.375 1.526; H -3.602 1.255 0.223; H -3.223 2.831 0.938; H -0.907 2.674 0.040; H -3.006 2.151 -2.108; H -2.624 3.735 -1.410; H -1.411 2.873 -2.370"}}, {"species": "Si(OH)(OMe)3", "name": "hydroxytrimethoxysilane", "formula": "C3H10O4Si", "spin": "singlet", "starts_relaxed": {"by the learned potential": 32, "by DFT, until clearly higher": 2}, "in_PBE0-D3(BJ)": {"bonds_to_the_centre": [{"ligand": "OH", "count": 1, "distances_Å": {"Si–O": 1.632}, "bond_order": 0.78, "relaxed_force_constant_N_per_m": 491, "ligand's_intrinsic_charge_e": -0.46}, {"ligand": "OMe", "count": 3, "distances_Å": {"Si–O": 1.623}, "bond_order": 0.77, "relaxed_force_constant_N_per_m": 499, "ligand's_intrinsic_charge_e": -0.46}], "angles_degrees": {"O–Si–O": [107, 115]}, "centre's_charge_e": {"intrinsic": 1.83, "Bader": 3.27}, "dipole_moment_D": 0.33, "highest_filled_level_eV": -8.17, "orbital_gap_eV": 7.97, "zero_point_energy_kJ_per_mol": 376.7, "entropy_at_298_K_J_per_mol_K": 452, "strongest_harmonic_infrared_bands_[cm⁻¹,km/mol]": [[800, 160], [899, 223], [1152, 604], [1220, 322], [3030, 179]], "atoms_Å": "Si 0.000 0.000 0.000; O 1.229 -0.260 -1.042; H 1.077 -0.899 -1.736; C -0.904 2.434 -0.679; O -1.122 1.049 -0.523; H -0.558 2.886 0.254; H -1.849 2.895 -0.967; H -0.165 2.632 -1.461; C -1.950 -1.578 0.938; O -0.744 -1.428 0.221; H -2.234 -2.629 0.907; H -2.749 -0.980 0.493; H -1.830 -1.279 1.984; C 1.769 0.111 2.014; O 0.645 0.642 1.346; H 2.025 0.784 2.833; H 2.626 0.029 1.341; H 1.552 -0.877 2.429"}}, {"species": "propene", "name": "propene", "formula": "C3H6", "smiles": "C=CC", "spin": "singlet"}], "run_times": ["search over shapes, conformers and spins, with the learned potential OrbMol-v2, 3 runs (9 to 27 atoms): 18 to 164 s each on 4 vCPUs (AMD EPYC, Intel Xeon).", "PBE0-D3(BJ) relaxations and vibrations, in the DFT code (27 atoms): 185 s on 16 vCPUs (AMD EPYC).", "single points in four functionals, with PBE0's charges and bond orders, in the DFT code, 2 runs (27 atoms): 98 to 135 s each on 16 vCPUs (AMD EPYC).", "PBE0-D3(BJ) relaxations and vibrations, in the DFT code (18 atoms): 52 s on 8 vCPUs (AMD EPYC).", "single points in four functionals, with PBE0's charges and bond orders, in the DFT code (18 atoms): 54 s on 8 vCPUs (AMD EPYC).", "PBE0-D3(BJ) relaxations and vibrations, in the DFT code (9 atoms): 12 s on 4 vCPUs (AMD EPYC).", "single points in four functionals, with PBE0's charges and bond orders, in the DFT code (9 atoms): 27 s on 4 vCPUs (AMD EPYC).", "CCSD(T) in a triple-zeta basis, and MP2 in a quadruple-zeta one, in the DFT code, 2 runs (27 atoms): 34 to 36 s each on one H200.", "CCSD(T) in a triple-zeta basis, and MP2 in a quadruple-zeta one, in the DFT code (18 atoms): 167 s on 16 vCPUs (AMD EPYC).", "CCSD(T) in a triple-zeta basis, and MP2 in a quadruple-zeta one, in the DFT code (9 atoms): 7 s on 8 vCPUs (AMD EPYC).", "search for the saddle point, with the learned potential OrbMol-v2 (27 atoms): 727 s on 4 vCPUs (AMD EPYC).", "PBE0-D3(BJ) saddle search and vibrations, in the DFT code (27 atoms): 111 s on 16 vCPUs (AMD EPYC)."]}